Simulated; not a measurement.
{"formula": "WSeS", "space_group": "P-3m1", "property": "point defect", "of": {"defect": "Se on S's site"}, "method": {"name": "HSE06 supercell at one k-point, with the atoms held where r²SCAN+rVV10 left them after a search in PBEsol, and corrected for its size", "program": "VASP 6.6.1, with our DFT code for the band gap and the permittivities, and pydefect 0.10.1 for the correction", "known_error": "This sort of defect wasn't checked systematically, but donors' levels deeper than 0.1 eV were 0.3 eV from measured ones on average, and anion vacancies' 0.5 eV."}, "notes": ["Charges from +2 to −2 were calculated, in a supercell of 54 atoms whose images lie 9.7 Å apart. There, at one mean-value k-point, away from Γ, VASP relaxed 13 defect structures with PBEsol, and then, with r²SCAN+rVV10, the best at each charge that the defect held. A relaxation stops, often at its first step in the second functional, once it is predicted to gain under 4 meV more in the first or 8 meV in the second, and that gain is counted. One that runs out of steps may have up to 50 meV left. The size correction (after Kumagai and Oba) uses a static permittivity of 5.9 to 14.1 by axis.", "An electron that might trap itself beside it wasn't sought. Only the nearest neighbours are listed, so longer bonds may be left out."], "caution": "The crystal's structure or ground state is in some doubt; see the notes after the results.", "structure": {"cell": {"a": 3.234, "c": 12.83}, "sites": [["W", "2d", "1/3", "2/3", 0.2402], ["Se", "2d", "1/3", "2/3", 0.6274], ["S", "2d", "1/3", "2/3", 0.879]], "relaxed_in": "r²SCAN+rVV10", "starting_structure": "a calculated one from the Materials Project"}, "values": {"host_band_gap_eV": 1.39, "stable_charges": [0], "transition_levels": []}, "ground_state": {"method": "r²SCAN+rVV10", "program": "our DFT code", "energy_above_hull_meV_per_atom": 11, "magnetic_order": "none"}, "notes_on_the_results": {"notes": ["VASP then ran HSE06 on one of the defect's structures and on the perfect cell, with the atoms held. Those are the states that were stable in r²SCAN or might become so, and the hybrid hasn't tested any other charge. The valence-band top is the perfect cell's highest level, moved by r²SCAN's step from its k-point to the true top, and the gap of 1.4 eV is HSE06's by our DFT code. These values leave out spin–orbit coupling, which narrows the ground state's gap by 0.05 eV.", "The defect is neutral at every Fermi level, with no level found in the gap. No positive state was found to be stable in the gap. No negative state was found to be stable in the gap.", "Counting from the valence-band top, the study from r²SCAN+rVV10's energies, in the same gap, has no level in the gap.", "At a charge of 0, it has 3 W at 2.53 Å, where S had 3 W at 2.41 Å.", "The remaining notes are on the crystal's structure and ground state.", "Only estimates put some other structures of this formula higher, so one may still be lower. They rest on stored DFT results in VASP's r²SCAN+rVV10, shifted by a fit to the scale of our DFT code's r²SCAN+rVV10. Only the shift depends on structures that a learned potential relaxed.", "At its size, the gap in r²SCAN+rVV10 is typically 20 to 40% too narrow, by our tests, and can be under half the real one."]}, "run_times": {"this_property": ["Our DFT code, r²SCAN single point, 2 runs (6 atoms): 6 s (98 k-points) and 8 s (432 k-points) on 4 vCPUs (AMD EPYC).", "Our DFT code, r²SCAN single point with band energies, 4 runs (6 atoms): from 5 s (225 k-points, bands at 4 k-points) to 11 s (98 k-points, bands at 96 k-points) on 4 vCPUs (AMD EPYC), summing to 30 s.", "Our DFT code, HSE06 single point with band energies (6 atoms, 225 k-points, bands at 4 k-points): 71 s on 16 vCPUs (Intel Xeon).", "Our DFT code, r²SCAN DFPT Γ-point phonons, permittivity and Born charges with their ground state (6 atoms, 225 k-points, further k-points of its own for the field's response): 32 s on 4 vCPUs (AMD EPYC 9R45).", "pydefect, finite-size charge corrections, 12 runs: 2 to 3 s each on 4 vCPUs, summing to 27 s.", "Its runs, timed or not, include those on the perfect crystal, and the semilocal search for the defect's structures."]}}